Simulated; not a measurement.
{"formula": "ZnPdF4", "space_group": "C2/c", "property": "refractive index and optical absorption", "method": {"name": "r²SCAN by independent particles, moved to HSE06's gap, without excitons, local fields, phonons or spin–orbit coupling", "program": "dft", "known_error": "We have no test on magnets, and in our tests on 54 other crystals with direct gaps over 1.2 eV, it missed the refractive index measured below the gap by 3% on average."}, "notes": ["In a magnet one shift for all transitions is crude, and those within an ion's own shell, which colour many such crystals, are missing.", "The onsets share the error of HSE06's gap. In our one test on a magnet of a 4d or 5d metal HSE06's gap was about 2 eV wider than the measured one, and in 44 magnetic insulators of 3d metals it missed by 0.7 eV on average.", "The remaining notes are on the crystal's structure and ground state.", "r²SCAN can choose the wrong magnetic order, or give one to a crystal that really has none."], "caution": "The crystal's structure or ground state is in some doubt; see the notes after the results.", "values": {"refractive_index_at_long_wavelengths": 1.66, "electronic_permittivity": 2.77, "refractive_index_at_589_nm": 1.69, "refractive_index_at_589_nm_by_polarisation": {"at 18° from c": 1.68, "along b": 1.68, "at 61° from a": 1.72}, "birefringence_at_long_wavelengths": 0.036, "birefringence_at_589_nm": 0.043, "abbe_number": 30, "onset_of_direct_absorption_at_1_per_μm_eV": 3.88, "onset_above_band_gap_eV": 0.03, "onset_of_direct_absorption_at_10_per_μm_eV": 4.2, "direct_absorption_at_589_nm_per_μm": 0, "efficiency_of_an_ideal_solar_cell_0.5_μm_thick_by_direct_absorption_percent": 0.1}, "structure": {"cell": {"a": 7.239, "b": 11.206, "c": 5.056, "beta": 133.74}, "sites": [["Zn", "4e", 0, 0.0808, 0.25], ["Pd", "4e", 0, 0.6654, 0.25], ["F", "8f", 0.1734, 0.1988, 0.1823], ["F", "8f", 0.2367, 0.0431, 0.7838]], "relaxed_in": "r²SCAN", "starting_structure": "a calculated one from the Alexandria database"}, "ground_state": {"method": "r²SCAN", "program": "dft", "energy_above_hull_meV_per_atom": 65, "magnetic_order": "antiferromagnetic"}, "notes_on_the_results": {"notes": ["Every transition is moved up by 1.77 eV, which makes the least direct gap 3.87 eV, as in HSE06. That is also its band gap, to within 0.02 eV.", "The transition across r²SCAN's least direct gap is forbidden or nearly so: its Kane energy 2|p|²/m is under 0.01 eV. No transition at that point up to 3.0 eV higher has a mean Kane energy of 1 eV.", "Some polarisation reaches 1 per μm at 3.87 eV, and at 3.98 eV all of them do, a spread of 0.11 eV. The first polarisation lies perpendicular to the ab plane and the last along b, 90° apart.", "Up to 11 eV, the mean ε₂, smoothed by 0.1 eV, has peaks of 1.2 at 4.3 eV, 1.8 at 6.1 eV and 2.0 at 7.2 eV.", "The remaining notes are on the crystal's structure and ground state.", "Without a U, the gap in r²SCAN of a compound with moments on an open d shell can be several times too narrow."]}, "run_times": {"this_property": ["HSE06 single point with band energies (24 atoms, 24 k-points, bands at 6 k-points, spin-polarised): 35 s on 16 vCPUs (AMD EPYC).", "r²SCAN single point with independent-particle optics (24 atoms, 140 k-points, 203 bands, k·p interpolation between the k-points, spin-polarised): 95 s on 16 vCPUs (AMD EPYC).", "r²SCAN single point with independent-particle optics (24 atoms, 140 k-points, 1 k-point for the optics, 54 empty bands, spin-polarised): 24 s on 16 vCPUs (AMD EPYC).", "Together these used 41 vCPU-minutes."]}}